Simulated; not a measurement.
{"formula": "NaClO4", "space_group": "Cmcm", "property": "Seebeck coefficient against doping and temperature", "of": {"carriers": "holes"}, "method": {"name": "Boltzmann equation at a constant relaxation time, on r²SCAN's bands with spin–orbit coupling", "program": "The DFT code and BoltzTraP2 26.3.1", "known_error": "In our only tests with gaps over 1 eV in r²SCAN, on three oxides and TiCoSb, whose gaps reach 2.2 eV, it fell short of all 14 measured coefficients, typically by a third."}, "notes": ["BoltzTraP2 interpolated the bands from 132 k-points that symmetry leaves distinct, and misses further points near the edges by about 1 meV.", "Each mass is that of one parabolic band with as many holes and the same conductivity or Seebeck coefficient.", "The values without an axis are for grains of all orientations side by side.", "While one sign of carrier conducts, the coefficient depends on how the relaxation time changes with energy, and not on its length. The second set of values has scattering in proportion to the density of states, which in doped crystals missed measurements by more, nearly always falling short, and sometimes had the wrong sign.", "Doping only moves the Fermi level in the static crystal's bands, which is crude at 10²¹ per cm³. Phonon drag and polarons are left out, and whether the crystal can be so doped or so heated isn't calculated.", "The remaining notes are on the crystal's structure and ground state.", "The gap in r²SCAN is typically 20 to 30% too narrow, by our tests."], "caution": "Some of these results are doubtful; see the notes after them.", "structure": {"cell": {"a": 7.051, "b": 6.375, "c": 7.044}, "sites": [["Na", "4c", 0, 0.1571, 0.25], ["Cl", "4c", 0, 0.6605, 0.25], ["O", "8f", 0, 0.2057, 0.5842], ["O", "8g", 0.1664, 0.5274, 0.25]], "relaxed_in": "r²SCAN", "starting_structure": "a measured one from the Crystallography Open Database"}, "values": {"net_doping_per_cm3": [1e+18, 1e+19, 1e+20, 1e+21], "seebeck_coefficient_microvolt_per_K": {"300 K": [802, 604, 406, 213], "600 K": [870, 672, 473, 276], "900 K": [901, 703, 504, 306]}, "seebeck_coefficient_with_scattering_by_density_of_states_microvolt_per_K": {"300 K": [746, 548, 352, 171], "600 K": [843, 644, 446, 252], "900 K": [882, 683, 485, 288]}, "seebeck_coefficient_by_axis_microvolt_per_K": {"a": {"300 K": [794, 596, 399, 208], "600 K": [868, 669, 471, 274], "900 K": [899, 700, 502, 304]}, "b": {"300 K": [813, 614, 416, 222], "600 K": [878, 679, 481, 283], "900 K": [907, 708, 510, 311]}, "c": {"300 K": [800, 602, 403, 203], "600 K": [852, 653, 455, 256], "900 K": [890, 692, 493, 296]}}, "conductivity_over_relaxation_time_1e18_per_ohm_m_s": {"300 K": [0.005, 0.05, 0.49, 4.7], "600 K": [0.0038, 0.038, 0.38, 3.7], "900 K": [0.0031, 0.031, 0.31, 3.1]}, "conductivity_over_relaxation_time_by_axis_1e18_per_ohm_m_s": {"a": {"300 K": [0.0077, 0.076, 0.76, 7.0], "600 K": [0.0057, 0.057, 0.57, 5.5], "900 K": [0.0046, 0.046, 0.46, 4.5]}, "b": {"300 K": [0.0055, 0.055, 0.55, 5.3], "600 K": [0.0046, 0.046, 0.46, 4.5], "900 K": [0.0039, 0.039, 0.39, 3.8]}, "c": {"300 K": [0.0017, 0.017, 0.17, 1.7], "600 K": [0.0012, 0.012, 0.12, 1.1], "900 K": [0.00091, 0.0091, 0.091, 0.88]}}, "fermi_level_below_the_valence_band_top_eV": {"300 K": [-0.18, -0.12, -0.06, 0.01], "600 K": [-0.42, -0.3, -0.18, -0.05], "900 K": [-0.67, -0.49, -0.31, -0.13]}, "conductivity_mass_in_electron_masses": {"300 K": [5.7, 5.7, 5.7, 6.0], "600 K": [7.3, 7.3, 7.4, 7.6], "900 K": [9.0, 9.0, 9.0, 9.2]}, "seebeck_mass_in_electron_masses": {"300 K": [11, 11, 11, 11], "600 K": [9.2, 9.2, 9.2, 9.0], "900 K": [7.8, 7.8, 7.8, 7.7]}, "highest_power_factor_over_relaxation_time_1e10_W_per_m_K2_s": {"300 K": 21, "600 K": 28, "900 K": 29}, "doping_at_that_power_factor_per_cm3": {"300 K": 1e+21, "600 K": 1e+21, "900 K": 1e+21}, "seebeck_coefficient_at_that_power_factor_microvolt_per_K": {"300 K": 213, "600 K": 276, "900 K": 306}, "gap_of_these_bands_eV": 6.63}, "ground_state": {"method": "r²SCAN", "program": "dft", "energy_above_hull_meV_per_atom": 66, "magnetic_order": "none"}, "notes_on_the_results": {"notes": ["The holes are so heavy that they may hop rather than move in bands, which the calculation assumes.", "The bands have a gap of 6.63 eV, against a gap of 6.63 eV without spin–orbit coupling.", "Within 0.3 eV of their top, the valence bands have maxima at the zone-boundary point k = (1, 0, 0) (one valley), at the zone-boundary point k = (0.5, 0.5, 0) (2 valleys, 0.01 eV lower), at the zone-boundary point k = (1, 0, 0.5) (one valley, 0.02 eV lower), at a point near k = (0, 0.81, 0) (2 valleys, 0.12 eV lower) and further off at other points. Here k is in the reciprocal axes of the conventional cell. Valleys with a barrier of under 15 meV between them count as one.", "The highest power factor is sought among the dopings of 10¹⁷ to 10²¹ per cm³ that give the coefficient the carriers' own sign, and leave the Fermi level within 0.5 eV of the gap. At 300, 600 and 900 K it is still rising at one of those limits."]}, "run_times": {"this_property": ["r²SCAN+SOC single point with band energies, 3 runs (12 atoms, 72 k-points): from 11 s (bands at 17 k-points) to 21 s (bands at 55 k-points) on 16 vCPUs (Intel Xeon), summing to 47 s.", "BoltzTraP2, band interpolation and Boltzmann transport (12 atoms, 8 bands, 132 irreducible k-points): 5 s on 4 vCPUs (AMD EPYC).", "BoltzTraP2, band interpolation and search for valleys (12 atoms, 8 bands, 132 irreducible k-points): 3 s on 4 vCPUs (AMD EPYC).", "Together these used 13 vCPU-minutes."]}}